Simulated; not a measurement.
{"formula": "K2UI5", "space_group": "Pnma", "property": "refractive index and optical absorption", "method": {"name": "r²SCAN+U by independent particles, moved to HSE06's gap, without excitons, local fields, phonons or spin–orbit coupling", "program": "dft", "known_error": "We have no test on magnets, and in our tests on 54 other crystals with direct gaps over 1.2 eV, it missed the refractive index measured below the gap by 3% on average."}, "notes": ["In a magnet one shift for all transitions is crude, and those within an ion's own shell, which colour many such crystals, are missing. With uranium, spin–orbit coupling could lower the edge by anything from almost nothing to about 1.2 eV, and no value from this spectrum is corrected for that. If p, d or f levels of uranium and I form a band edge, spin–orbit coupling mixes them, which can brighten a weak or forbidden transition, though not one that parity forbids, and can shrink the spread between polarisations. r²SCAN+U misplaces the f levels of uranium, so the transitions from or to them are unreliable.", "Spin–orbit coupling, which is left out, splits a partly filled f shell, and may change the gap and this spectrum markedly.", "The onsets share the error of HSE06's gap. We have no test on such magnets, and in our tests on four magnetic dioxides of actinides HSE06 missed the measured gap by 0.3 eV on average.", "Coordinates of k are in the reciprocal axes of the conventional cell.", "The remaining notes are on the crystal's structure and ground state.", "The ground state's moments on uranium are the spins alone, without the orbital moments that spin–orbit coupling brings. The real moments on uranium, and their order, may be quite different, or they may vanish.", "In our tests on UO₂, CeO₂ and CeF₃, the gap in r²SCAN+U was about 1 to 3 eV too narrow (against the measured gaps in Chen and Kaltsoyannis, J. Phys. Chem. C 126, 11426, 2022; Lukens et al., Chemical Science, 2023; and Itoh et al., Journal of Luminescence, 2009).", "With spin–orbit coupling a gap in r²SCAN+U is usually too narrow, so it needn't be nearer the real one than the gap without.", "r²SCAN+U can choose the wrong magnetic order, or give one to a crystal that really has none."], "caution": "The crystal's structure or ground state is in some doubt; see the notes after the results.", "structure": {"cell": {"a": 14.488, "b": 9.905, "c": 9.2}, "sites": [["K", "8d", 0.1722, 0.0038, 0.0573], ["U", "4c", 0.0041, 0.25, 0.577], ["I", "4c", 0.0056, 0.25, 0.9345], ["I", "4c", 0.1828, 0.25, 0.3705], ["I", "4c", 0.2902, 0.25, 0.8359], ["I", "8d", 0.0788, 0.5451, 0.6699]], "relaxed_in": "r²SCAN+U (U = 1 eV on uranium)", "starting_structure": "a calculated one from the Materials Project"}, "values": {"refractive_index_at_long_wavelengths": 1.98, "electronic_permittivity": 3.91, "refractive_index_at_589_nm": 2.06, "refractive_index_at_589_nm_by_polarisation": {"along a": 2.03, "along b": 2.06, "along c": 2.07}, "birefringence_at_long_wavelengths": 0.024, "birefringence_at_589_nm": 0.036, "abbe_number": 15, "onset_of_direct_absorption_at_1_per_μm_eV": 2.93, "onset_above_band_gap_eV": 0.06, "onset_of_direct_absorption_at_10_per_μm_eV": 3.43, "direct_absorption_at_589_nm_per_μm": 0, "efficiency_of_an_ideal_solar_cell_0.5_μm_thick_by_direct_absorption_percent": 4.9}, "ground_state": {"method": "r²SCAN+U", "program": "dft", "energy_above_hull_meV_per_atom": 0, "magnetic_order": "ferromagnetic", "kind_of_order_is_decided_in_this_method": false}, "notes_on_the_results": {"notes": ["Every transition is moved up by 0.63 eV, which makes the least direct gap 2.89 eV, as in HSE06. That is also its band gap, to within 0.02 eV.", "The transition across r²SCAN+U's least direct gap, at a point near k = (0, 0, 0.35), is weak: its Kane energy 2|p|²/m is 0.15 eV, as a mean over polarisations (0.00 along a, 0.00 along b and 0.44 along c). That is summed over the 3 transitions within about 0.03 eV of the lowest. The first transition at that point whose mean Kane energy is 1 eV or more lies 1.93 eV higher.", "Some polarisation reaches 1 per μm at 2.90 eV, and at 3.08 eV all of them do, a spread of 0.18 eV. By axis, it is first reached at 3.08 eV along a, 3.03 eV along b and 2.90 eV along c.", "Up to 10 eV, the mean ε₂, smoothed by 0.1 eV, has peaks of 0.98 at 3.4 eV and 6.2 at 7.6 eV.", "Sunlight (AM1.5G) offers 2.6 mA/cm² above the band gap of 2.87 eV, of which a film 500 nm thick on a mirror, with no reflection at its front, absorbs 2.1. With only the radiative loss of a perfect absorber with that gap, a film's efficiency would be 4.9%.", "The remaining notes are on the crystal's structure and ground state.", "The magnetic order is undecided, since the lowest states are too close to rank with confidence.", "The ground state's band edges weren't searched for again with spin–orbit coupling, so its gap with that may be too wide."]}, "run_times": {"this_property": ["HSE06 single point with band energies, with its SCF unconverged, 2 runs (32 atoms, 4 k-points, bands at 7 k-points, spin-polarised): 8.1 to 10 min each on 32 vCPUs (Intel Xeon).", "PBEsol+U single point, 2 runs (32 atoms, 4 k-points, spin-polarised): 2.7 to 9.5 min each on 4 vCPUs (Intel Xeon).", "PBEsol+U search for the lowest filling of the orbitals (32 atoms, 4 k-points, spin-polarised, light settings): 9.4 min on 4 vCPUs (Intel Xeon).", "HSE06 single point with band energies (32 atoms, 4 k-points, bands at 7 k-points, spin-polarised): 49 min on 32 vCPUs (Intel Xeon).", "r²SCAN+U single point with independent-particle optics (32 atoms, 32 k-points, 266 empty bands, k·p interpolation between the k-points, spin-polarised): 2.2 h on 32 vCPUs (Intel Xeon).", "r²SCAN+U single point with independent-particle optics (32 atoms, 32 k-points, 1 k-point for the optics, 118 empty bands, spin-polarised): 5.5 min on 16 vCPUs (AMD EPYC).", "Together these used 109 vCPU-hours."]}}